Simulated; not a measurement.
{"formula": "La6Mg23P", "space_group": "Fm-3m", "property": "electric field gradients and quadrupole couplings", "method": {"name": "r²SCAN", "program": "dft", "known_error": "In our tests on 74 crystals, 83 quadrupole couplings of various elements lay typically 10% from the measured ones, and within 25% four times in five, though small ones can be far off."}, "notes": ["The gradients are for atoms at rest. Vzz is the tensor's principal value of largest size. A coupling is the size of eQVzz/h, for the isotope's tabulated quadrupole moment Q (Stone, IAEA, INDC(NDS)-0833, 2021). A site's number counts its element's sites in the structure's order."], "caution": "Some of these results are doubtful; see the notes after them.", "values": {"sites": {"La": {"Vzz_1e21_V_per_m2": -0.18, "asymmetry": 0.0, "Vzz_axis": "along ⟨100⟩ (towards a neighbouring P)", "isotope": "139La", "quadrupole_coupling_size_MHz": 0.884, "highest_NQR_line_MHz": 0.189}, "Mg1": {"Vzz_1e21_V_per_m2": 0.0}, "Mg2": {"Vzz_1e21_V_per_m2": -0.43, "asymmetry": 0.01, "isotope": "25Mg", "quadrupole_coupling_size_MHz": 2.06, "highest_NQR_line_MHz": 0.619}, "Mg3": {"Vzz_1e21_V_per_m2": -0.27, "asymmetry": 0.0, "isotope": "25Mg", "quadrupole_coupling_size_MHz": 1.3, "highest_NQR_line_MHz": 0.389}, "Mg4": {"Vzz_1e21_V_per_m2": -0.07, "asymmetry": 0.0, "isotope": "25Mg", "quadrupole_coupling_size_MHz": 0.336, "highest_NQR_line_MHz": 0.101}, "P": {"Vzz_1e21_V_per_m2": 0.0}}}, "structure": {"cell": {"a": 14.628}, "sites": [["La", "24e", 0.2979, 0, 0], ["Mg", "4a", 0, 0, 0], ["Mg", "24d", 0, 0.25, 0.25], ["Mg", "32f", 0.1221, 0.1221, 0.1221], ["Mg", "32f", 0.3272, 0.3272, 0.3272], ["P", "4b", 0.5, 0.5, 0.5]], "relaxed_in": "r²SCAN", "starting_structure": "a measured one from the Crystallography Open Database"}, "ground_state": {"method": "r²SCAN", "program": "dft", "energy_above_hull_meV_per_atom": 0, "magnetic_order": "none"}, "notes_on_the_results": {"notes": ["At La, a coarser mesh of k-points changes the gradient by 12%.", "Among the atoms of La, Vzz lies along 3 different directions.", "At Mg2, Mg3 and Mg4, a coarser mesh of k-points may change the gradient by up to a quarter, or by 0.04 × 10²¹ V/m² where it is small."]}, "run_times": {"this_property": ["r²SCAN single point with electric field gradients (30 atoms, 5×5×5 k-mesh): 15 s on 16 vCPUs (Intel Xeon).", "r²SCAN single point with electric field gradients (30 atoms, 4×4×4 k-mesh): 23 s on 4 vCPUs (AMD EPYC).", "Together these used 5.5 vCPU-minutes."]}}